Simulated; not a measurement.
{"fragment": "SiClI", "formula": "SiClI", "face": "MnP-type RhSi(011)", "about": "Part of a network of reactions for the thermal atomic layer deposition of RhSi on itself. The slab was cut from the crystal at rev-vdW-DF2's lattice (a = 5.570, b = 3.107, c = 6.393 Å), and is 7.0 Å thick, with its lowest 50% of atoms held and Si outermost. In rev-vdW-DF2 it had the lowest surface energy of 38 endings of 9 low-index faces that aren't polar, each in its smallest cell, at chemical potentials midway between those of the film's equilibria with its two neighbouring solids. In rev-vdW-DF2's tests of this slab with Cl, CO and an adatom, a finer k-mesh than the energies' moved an energy of adsorption by up to 0.02 eV (1.2%), and more held layers by 0.05 eV (3.8%), where the percentages are of those energies' mean size. The film is taken to be this form of the crystal, though it may grow in another, or be amorphous.", "method": "Plane-wave PAW DFT. rev-vdW-DF2 made the structures and vibrations, from starts that learned potentials proposed, and r²SCAN+rVV10, optB88-vdW and RPBE are single points on those structures. optB88-vdW is close kin to rev-vdW-DF2, so their agreement shows little, and RPBE has no dispersion, so it binds large fragments too weakly. A star marks what is adsorbed. Each fragment is alone in its cell on a clean face, where a film that grows is crowded and rough. Energies are electronic, with no zero-point energy unless they say so. The slab is Rh48Si48, with its lowest 48 atoms held, in a cell of 1.58 nm² by 22.5 Å, with a dipole correction. Its k-mesh is 2×2 shifted for structures and 2×2 shifted for energies, which are extrapolated from a Gaussian smearing of 0.2 eV. Each energy had a search for lower electronic states. rev-vdW-DF2's also tested for a magnet, and the other methods have spin only where it found one. Free molecules and solids were relaxed in rev-vdW-DF2 too, in cells and meshes of their own, and each method has one cutoff for them and the slab. Atoms count as bonded within 1.22 times the sum of their covalent radii plus 0.1 Å, and hollows of different stacking aren't told apart. Wavenumbers are with the slab held still, so by the reduced mass the stretch of a bond to one of its atoms is too low, by up to about half where that atom is much the lighter.", "search": "The learned potential PET-MAD relaxed 112 starts, which were made by docking it at random sites. It then tried 64 changes to the lowest. Another learned potential relaxed 144 more starts. DFT relaxed 5 of the proposed structures.", "known_errors": ["Against 9 binding energies of H, O and small molecules on Ru, Rh and Ir, derived from measurements, the mean absolute error was 0.33 eV (29% of the mean size) in rev-vdW-DF2, 0.49 (43%) in r²SCAN+rVV10, 0.33 (29%) in optB88-vdW and 0.29 (25%) in RPBE. In rev-vdW-DF2, all of them were too strong. RPBE's error is mostly that of NH₃ and two alkanes, which it binds too weakly or not at all. In rev-vdW-DF2, 7 differences between them of over 0.2 eV (0.61 on average) were 25% off, and 100% had the right sign. So rev-vdW-DF2 missed our pass mark (0.2 eV and 25%, with differences under 50% off and 85% right in sign). Trends between faces are barely tested. No measured case had a halogen, a precursor or a large ligand, or was on Mo or a compound.", "A random 75 early fragments were searched again, about three times as hard and from another seed. In rev-vdW-DF2 that found a state over 0.1 eV lower (3% of a mean formation energy) in 6 of them, by at most 0.8 eV. The larger ones among them had had about 50 to 65 starts on PET-MAD, where later ones have 112."], "first_starts_that_became_something_else_on_PET-MAD": {"SiCl* + I*": 9, "Cl* + I* + Si*": 5, "SiI* + Cl*": 4}, "formation_energy_eV": {"reaction": "HCl(g) + SiH4(g) + HI(g) → SiClI* + 3 H2(g)", "rev-vdW-DF2": -3.06, "r²SCAN+rVV10": -3.16, "optB88-vdW": -3.04, "RPBE": -2.06, "range": "1.10 eV, 39% of their mean size (0.12 eV without RPBE)", "signs": "agree"}, "in_rev-vdW-DF2": {"bonded": "Si to 2 Rh; I to 1 Si", "bonds_to_the_slab_Å": {"Si2–Rh(s)": [2.32, 2.33], "I3–Si(s)": [2.8]}, "own_bonds_Å": {"Cl1–Si2": 2.09, "Si2–I3": 2.67}, "bader_charge_e": 0.28, "bader_charges_e": {"Cl1": -0.73, "Si2": 1.36, "I3": -0.34}, "work_function_eV": {"clean": 4.84, "with_it": 4.8}, "d_band_centre_of_the_bonded_atoms_when_clean_eV": -2.06, "largest_move_of_a_slab_atom_Å": 0.14, "wavenumbers_cm-1": "28 39 60 86 108 162 243 309 512", "poses_and_their_eV_above_it_on_the_structures_mesh": [["Si to 2 Rh; I to 1 Si", 0.0], ["Si to 2 Rh; I to 1 Rh", 0.06]], "structure_Å": "Cl1 0.00 0.00 2.74; Si2 -0.90 -1.20 1.29; I3 -2.93 -2.17 2.71; Rh(s) -1.77 -0.36 -0.70; Rh(s) 0.22 -2.32 -0.41; Si(s) -3.77 -1.55 0.11"}, "run_times": ["a search for a fragment's poses with the learned potential PET-MAD (99 atoms): 592 s on 16 vCPUs (Intel Xeon).", "relaxations with a learned potential, and not DFT (99 atoms): 17 s on one shared H100.", "rev-vdW-DF2 relaxation of a slab, 6 runs (96 to 99 atoms): 34 to 295 s each on 16 vCPUs (AMD EPYC, Intel Xeon).", "rev-vdW-DF2 single point on a slab, with a search for lower electronic states, 4 runs (96 to 99 atoms): 20 to 591 s each on 16 vCPUs (AMD EPYC, Intel Xeon).", "r²SCAN+rVV10 single point on a slab, with a search for lower electronic states, 2 runs (96 to 99 atoms): 98 to 596 s each on 16 vCPUs (AMD EPYC, Intel Xeon).", "optB88-vdW single point on a slab, with a search for lower electronic states, 2 runs (96 to 99 atoms): 34 to 146 s each on 16 vCPUs (AMD EPYC, Intel Xeon).", "RPBE single point on a slab, with a search for lower electronic states, 2 runs (96 to 99 atoms): 19 to 31 s each on 16 vCPUs (AMD EPYC).", "rev-vdW-DF2 force constants of an adsorbate by finite differences in the DFT code (99 atoms): 1,904 s on 16 vCPUs (Intel Xeon)."]}